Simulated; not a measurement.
{"formula": "Fe2Pt", "space_group": "C2/m", "property": "relaxed structure and formation energy", "method": {"name": "r²SCAN", "program": "dft", "known_error": "On magnetic metals in our tests, it missed measured formation enthalpies by 0.08 eV per atom and volumes by 2% on average. Its competing phases and elements may have used any of our builds. Put on one zero, their energies agreed within 0.13 meV per atom in nine of ten, but about one magnetic run in fifty ended in another state."}, "notes": ["A learned potential took the relaxation's first steps, and DFT finished it. No distortion of lower symmetry was looked for, except any that an order of spins or orbitals brings, so the crystal may be unstable against one.", "The values with spin–orbit coupling rest on a further run, with no atom moved and the spins started along c. All the others leave it out.", "The hull is built from a list of measured and predicted phases of these elements, in the same method. Most of those were relaxed by a learned potential and then loosely by DFT, which in a few left the potential's cell as it was.", "In our tests the cohesive energies of 22 transition metals missed by 0.4 eV per atom on average, and a compound carries its elements' errors in proportion.", "The states at the Fermi level are averaged over about 0.1 eV.", "A label such as Fe1 counts that element's sites, in the structure's order.", "The formation energy is relative to ferromagnetic bcc Fe and fcc Pt.", "r²SCAN puts the magnetic metals Cr, Fe and Co too low in energy beside many of their compounds, so one that has been made can seem unstable, most of all where that element is among its competing phases. In our tests, the formation energies of CoSb, Co₂P, Zr₂Co, HfCo₂, FeGe, FeSi and Cr₃Si lay about 0.1 to 0.2 eV per atom above measured ones, but those of Pt's alloys with Cr or Fe (CrPt₃, FePt, FePt₃ and Fe₃Pt) lay about as far below.", "r²SCAN can give a metal moments that are too large, or that the real one lacks, and can choose the wrong order."], "caution": "Some of these results are doubtful; see the notes after them.", "structure": {"cell": {"a": 9.315, "b": 2.838, "c": 6.396, "beta": 110.18}, "sites": [["Fe", "4i", -0.0161, 0, 0.2578], ["Fe", "4i", 0.3377, 0, 0.4362], ["Pt", "4i", 0.3378, 0, 0.8902]], "relaxed_in": "r²SCAN", "before_relaxation": {"source": "a calculated one from the Alexandria database", "space_group": "C2/m", "cell": {"a": 11.522, "b": 2.685, "c": 5.335, "beta": 102.75}, "sites": [["Fe", "4i", 0.0005, 0, 0.2679], ["Fe", "4i", 0.3289, 0, 0.4096], ["Pt", "4i", 0.3413, 0, 0.9134]]}}, "values": {"formation_energy_eV_per_atom": -0.199, "energy_above_hull_meV_per_atom": 53, "cohesive_energy_eV_per_atom": 5.2, "band_gap_eV": 0.0, "states_at_fermi_level_per_eV_per_atom": 0.66, "unenhanced_sommerfeld_coefficient_mJ_per_K2_per_mol_of_atoms": 1.55, "density_g_per_cm3": 12.84, "volume_Å3_per_atom": 13.22, "magnetic_order": "ferromagnetic", "kind_of_order_is_decided_in_this_method": true, "net_moment_μB_per_formula_unit": 6.32, "formation_energy_with_spin_orbit_eV_per_atom": -0.189, "band_gap_with_spin_orbit_eV": 0.0, "states_at_fermi_level_with_spin_orbit_per_eV_per_atom": 0.68, "dimensions_of_bonding": 3, "is_polar": false, "nearest_neighbours_Å": {"Fe–Fe": 2.5, "Fe–Pt": 2.59}, "neighbours": {"Fe1": "6 Fe (2 at 2.50, 2 at 2.52 and 2 at 2.84 Å) and 5 Pt (2 at 2.60, 2 at 2.68 and 1 at 2.81 Å)", "Fe2": "9 Fe (6 at 2.50 to 2.52 and 3 at 2.84 to 2.85 Å) and 3 Pt (2 at 2.59 and 1 at 2.90 Å)", "Pt": "8 Fe at 2.59 to 2.90 Å and 5 Pt (2 at 2.84, 1 at 2.86 and 2 at 2.87 Å)"}, "lowest_mixture_of_other_formulas": [{"formula": "Fe3Pt", "space_group": "Pm-3n", "share_of_atoms": 0.667, "formation_energy_eV_per_atom": -0.207, "structure_is_from": "Alexandria"}, {"formula": "FePt", "space_group": "P4/mmm", "share_of_atoms": 0.333, "formation_energy_eV_per_atom": -0.341, "structure_is_from": "the Materials Project"}], "energy_above_that_mixture_meV_per_atom": 53}, "notes_on_the_results": {"notes": ["The crystal's relaxation moved far from the starting structure.", "Another structure of this formula, one from Alexandria in space group I4_1/amd, lies 19 meV per atom below the crystal. That structure has a formation energy of −0.217 eV per atom and 13.4 Å³ per atom, and is listed with 12 atoms in its primitive cell. On its own mesh of k-points, that structure's gap is zero in r²SCAN.", "The Fe₃Pt in the mixture lies 52 meV per atom below a measured form, which is in space group Pm-3m (COD 1523353)."]}, "run_times": {"relaxation_and_ground_state": ["The learned potential PET-OMat, first guess at the structure, which DFT may not use (6 atoms): 12 s on 4 vCPUs (AMD EPYC).", "r²SCAN single point, 14 runs (6 atoms): from 8 s (120 k-points, spin-polarised) to 42 s (450 k-points, spin-polarised, light settings) on 4 vCPUs (Intel Xeon), summing to 5.6 min.", "r²SCAN single point, 23 runs (spin-polarised): from 5 s (12 atoms, 216 k-points, light settings) to 25 s (12 atoms, 576 k-points) on 16 vCPUs, summing to 4.0 min.", "r²SCAN relaxation, 6 runs (spin-polarised): from 10 s (12 atoms, 240 k-points, 4 steps) to 53 s (6 atoms, 588 k-points, 17 steps) on 16 vCPUs, summing to 3.3 min.", "r²SCAN single point with band energies, 2 runs (6 atoms, 1,152 k-points, bands at 399 k-points, spin-polarised): 15 to 51 s each on 16 vCPUs.", "r²SCAN single point with density of states (6 atoms, 288 k-points, 2,304-point k-mesh for the density of states, spin-polarised): 9 s on 16 vCPUs (AMD EPYC).", "r²SCAN+SOC single point with density of states (6 atoms, 288 k-points, 2,304-point k-mesh for the density of states): 62 s on 16 vCPUs (Intel Xeon).", "Together these used 3.0 vCPU-hours."]}}